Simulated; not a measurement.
{"reaction": "[Cr(C₂O₄)(H₂O)₄]⁺ + C₂O₄²⁻ ⇌ [Cr(C₂O₄)₂(H₂O)₂]⁻ + 2 H₂O", "what": "Binding of C₂O₄²⁻, to give Cr(III) with 2 × oxalate, at a net charge of −1", "ligand": {"name": "oxalate", "as_a_neutral_molecule": "C₂H₂O₄", "SMILES_without_its_movable_protons,_and_with_its_donors_numbered": "[O-:1]C(=[O:2])C([O-:3])=[O:4]"}, "about": "An equilibrium in water at 25 °C and infinite dilution, of the sort that decides what wet etches, cleans and polishes dissolve and keep in solution. A complex here has one central atom, and is given in its lowest form found, with whatever number of bound waters that has. Ions and ligands are crossed to fill series, so many of these species would really precipitate, polymerise or react further, or form too slowly to be seen, and none of that is considered.", "series": ["Binding of C₂O₄²⁻, to give M(III) with 2 × oxalate, at a net charge of −1", "Binding of L, with a charge of −2, to give Cr(III) with 2 × L, at a net charge of −1", "Binding of C₂O₄²⁻, to give Cr(III) with n × oxalate, at a net charge of +3 − 2n"], "method": {"solvent": "There are two models of the water, both inside a continuum. The fuller one gives each solute 12 explicit outer waters, beyond any that are bound to its centre. The other has no outer waters. The continuum has no hydrogen bonds, and hydrates small or highly charged ions too weakly, so without outer waters a reaction that neutralises charge is often too favourable by many powers of ten.", "structures": "The learned potential OrbMol-v2, with a cheap continuum and corrections from DFT, searched the number of bound waters, the donors, the protons' places, the shape and the conformation. The lowest forms were then relaxed in B3LYP-D4 by PySCF, in C-PCM water with SMD's radii, with def2-SVP on H to F, def2-TZVP on heavier atoms (less the main groups' f functions), and diffuse functions on N, chalcogens and halogens. They were ranked by their free energy in ωB97M-V, the main method, less 8 kJ/mol for each bound water, which is our estimate of its gain from outer waters. The lowest was given outer waters, as were any close second and any likely form with one or two more bound waters, which may last only among outer ones. The lowest of those was then taken, by that method and the potential's vibrations, or by DFT's own where those were in doubt. It's used in every method. The model with no outer waters uses the form from which that cluster was begun, which needn't be its own lowest. Except under its clusters, a species is described below as it is with no outer waters.", "outer_waters": "The learned potential searched about 250 arrangements of the outer waters on that form, and B3LYP-D4 relaxed the whole of the likeliest cluster in which the solute keeps its protons and ligands. Its vibrations are from one-sided differences of DFT's forces, less the potential's estimate of their anharmonic error. A solute X has the chemical potential of X(H₂O)₁₂, less that of (H₂O)₁₂ at a twelfth of the liquid's concentration. One minimum so stands for the liquid's many arrangements. Bound waters may come off as it relaxes, which leaves more than 12 outer ones, and those further ones are subtracted at water's own chemical potential. The solute's conformation isn't searched again among the waters, so it may keep an inner hydrogen bond that they would really open. A free ligand, or an ion with only water's ligands, usually has the mean of two or three independent searches. Any CCSD(T) value with outer waters is ωB97M-V's, plus what CCSD(T) changes in the reaction without them, in which each proton is for this counted as H₃O⁺ less H₂O. There is none if a species has another form among the waters.", "free_energies": "All methods share the terms for nuclear motion: a rigid rotor with B3LYP-D4's unscaled harmonic vibrations, from differences of its forces, with Grimme's free-rotor entropy for modes under about 100 cm⁻¹. Small imaginary wavenumbers, which waters' nearly free turns often give, count as real. The terms include the spin's multiplicity and the symmetry number, which for a complex and its clusters is that of its donors on the nearest ideal polyhedron, halved if it's chiral and its ligand isn't. A linear complex has the whole molecule's, if that is larger. Other forms, conformers and orbital degeneracy aren't counted. Solutes are at 1 mol/L, and water is the pure liquid.", "stand_ins": "So it searched again, with a closed-shell element standing in for the centre, for the forms and outer waters of [Cr(C₂O₄)₂(H₂O)₂]⁻. DFT relaxed both results with the real element, and the second was taken if it was clearly lower or a new form.", "energies": "Final energies are single points by PySCF, in the def2-TZVPD basis with density fitting, in SMD's continuum of water at 25 °C, with SMD18's radii for Br and I and at least 2 Å for each metal. Elements past Kr have def2's scalar-relativistic core potentials, and there is no other relativity, no spin–orbit coupling and no counterpoise correction. The second continuum is C-PCM, with 1.2 times the van der Waals radii (1.32 Å for H, and at least 2.4 Å for metals) and no surface tensions. The values in a vacuum are on the same structures. There most ions with two or more negative charges don't bind their last electrons, which only the basis holds in. Open shells are unrestricted. Several fillings of the centre's open shell were tried where its levels lie close. ", "water": "With outer waters, a water molecule's chemical potential is the step from (H₂O)₁₂ to (H₂O)₁₃, by the means of about 16 searches of each. Without them, it's that of one molecule in the continuum, at 55.34 mol/L.", "properties": "Charges, spins and Wiberg's bond orders are of ωB97M-V's orbitals in SMD, in intrinsic atomic orbitals that are built on the free atoms' Hartree–Fock orbitals. The frontier levels are that calculation's too, where the lowest empty one is often a diffuse state, and the dipole is about the centre of mass.", "tests": "Of 464 species that were searched again with twice the starts, 13 came out over 14 kJ/mol lower with outer waters, which is 2.5 powers of ten in a constant, and 13 as much higher. The largest fall was 25 kJ/mol. Of 925 searches of outer waters on ions that had several, 1 ended over 25 kJ/mol above their middle one, or the lower of two. Such a stray is left out, but wouldn't be noticed in a complex with a ligand, which nearly always has only one. In 189 reactions with no outer waters, ωB97M-V/def2-QZVPPD was 2.9 kJ/mol from the main method on average (4.2% of their free energies' mean size). In 189 reactions with no outer waters, ωB97M-V by Psi4 was 0.9 kJ/mol from the main method on average (1.3% of their free energies' mean size).", "runs": "The runs below include those on rival forms, whose warnings needn't apply to the forms that are used."}, "doubts": ["Some of these results are doubtful; see the notes after them."], "results": [{"model": "with 12 outer waters", "equation": "[Cr(C₂O₄)(H₂O)₄]⁺ + C₂O₄²⁻ ⇌ [Cr(C₂O₄)₂(H₂O)₂]⁻ + 2 H₂O", "known_error": "Against 553 binding constants that were measured, or follow from measured constants, ωB97M-V's values with 12 outer waters were 2.5 powers of ten off on average (50% of their mean size), with a mean error of +1.8. The other methods' average misses were: PBE0-D3(BJ) 3.3, r²SCAN-D4 2.9, CCSD(T) 2.5 (on 131). Between like-charged cases that differ only in the ion or the ligand, the 2741 changes were off by 67% of their measured mean size, and 92% of the 1754 of a power of ten or more had the right sign. Within one oxidation state, the 2708 changes were off by 67% of their measured mean size, and 92% of the 1736 of a power of ten or more had the right sign. The check of ωB97M-V, whose marks were 2 powers of ten, 50% and 85%, was missed. For the 172 with a ligand that we class, like this one, as binding by two donors, the mean error was +2.3, with a standard deviation of 1.8. For the 7 with this case's charges, the mean error was +0.3, with a standard deviation of 2.8. For the 16 with this ion, the mean error was +0.8, with a standard deviation of 3.0. For the 9 with this ligand, the mean error was +1.9, with a standard deviation of 1.5.", "scatter": "Independent searches of one solute's outer waters scatter by about 6 kJ/mol, which here is a standard deviation of about 1.5 in the value.", "log₁₀ K of binding": {"ωB97M-V": 10.5, "PBE0-D3(BJ)": 11.2, "r²SCAN-D4": 11.5}, "agreement": "The 3 methods agree in sign, and span 1.0, or 10% of ωB97M-V's value. They share the structures and the model of the water, whose errors aren't in that spread."}, {"model": "with no outer waters", "equation": "[Cr(C₂O₄)(H₂O)₄]⁺ + C₂O₄²⁻ ⇌ [Cr(C₂O₄)₂(H₂O)₂]⁻ + 2 H₂O", "known_error": "Against 553 binding constants that were measured, or follow from measured constants, ωB97M-V's values with no outer waters were 9.3 powers of ten off on average (185% of their mean size), with a mean error of +9.3. The other methods' average misses were: PBE0-D3(BJ) 10.0, r²SCAN-D4 10.1, LC-ωPBE-D3(BJ) 10.4, CCSD(T) 9.1 (on 188). Between like-charged cases that differ only in the ion or the ligand, the 2741 changes were off by 121% of their measured mean size, and 93% of the 1754 of a power of ten or more had the right sign. Within one oxidation state, the 2708 changes were off by 120% of their measured mean size, and 93% of the 1736 of a power of ten or more had the right sign. The check of ωB97M-V, whose marks were 2 powers of ten, 50% and 85%, was missed. For the 172 with a ligand that we class, like this one, as binding by two donors, the mean error was +9.8, with a standard deviation of 4.6. For the 7 with this case's charges, the mean error was +9.1, with a standard deviation of 3.3. For the 16 with this ion, the mean error was +14.1, with a standard deviation of 9.2. For the 9 with this ligand, the mean error was +8.8, with a standard deviation of 1.9.", "log₁₀ K of binding": {"ωB97M-V": 20.6, "PBE0-D3(BJ)": 20.6, "r²SCAN-D4": 21.2, "LC-ωPBE-D3(BJ)": 20.9}, "agreement": "The 4 methods agree in sign, and span 0.6, or 3% of ωB97M-V's value. They share the structures and the model of the water, whose errors aren't in that spread.", "in_another_continuum": {"ωB97M-V in C-PCM": 29.7}}], "free_energy's_parts_kJ_per_mol": {"ωB97M-V energy in a vacuum": -1140.2, "ωB97M-V SMD solvation": 1035.1, "B3LYP-D4 nuclear motion, with spin and symmetry": -12.3, "total with no outer waters": -117.4, "ωB97M-V change to the model with outer waters": 57.7, "total with 12 outer waters": -59.7}, "species": [{"species": "[Cr(C₂O₄)(H₂O)₄]⁺", "spin": "quartet", "spins_tried": ["quartet"], "ωB97M-V_⟨S²⟩": 3.767, "coordination_number": 6, "shape": "octahedral", "opposite_each_other": ["H₂O and H₂O", "H₂O and carboxyl O of C₂O₄", "H₂O and carboxyl O of C₂O₄"], "bonds_to_the_centre": [{"donor": "carboxyl O of C₂O₄", "B3LYP-D4_lengths_Å": [1.93, 1.935], "ωB97M-V_bond_orders": [0.49, 0.48]}, {"donor": "H₂O", "B3LYP-D4_lengths_Å": [2.019, 2.021, 2.03, 2.037], "ωB97M-V_bond_orders": [0.33, 0.33, 0.3, 0.3]}], "ωB97M-V_charges_e": {"Cr": 1.56, "C₂O₄": -1.34, "H₂O, on average": 0.19}, "ωB97M-V_spin_on_the_centre": 2.93, "most_positive_proton": {"on": "O", "ωB97M-V_charge_e": 0.451, "B3LYP-D4_bond_length_Å": 0.973}, "ωB97M-V_levels_eV": {"highest filled": -10.155, "lowest empty": 0.09}, "ωB97M-V_dipole_D": 29.07, "ωB97M-V_SMD_solvation_energy_kJ_per_mol": -563.8, "B3LYP-D4_zero_point_energy_kJ_per_mol": 336.5, "symmetry_number": 2, "searched": {"relaxations by the learned potential": 660, "constitutions ranked by DFT": 46, "forms that DFT began to relax": 9}, "its_clusters_with_outer_waters": [{"hydrogen_bonds_given_to_the_outer_waters": 8, "hydrogen_bonds_taken_from_them": 3, "ωB97M-V_charge_on_them_e": 0.52, "B3LYP-D4_bonds_to_the_centre_Å": {"carboxyl O of C₂O₄": [1.965, 1.975], "H₂O": [1.981, 1.999, 2.005, 2.007]}, "ωB97M-V_chemical_potential_less_that_with_no_outer_waters_kJ_per_mol": -57.8}]}, {"species": "C₂O₄²⁻", "spin": "singlet", "ωB97M-V_most_negative_donor's_charge_e": -0.78, "ωB97M-V_levels_eV": {"highest filled": -8.676, "lowest empty": 1.176}, "ωB97M-V_dipole_D": 0.0, "ωB97M-V_SMD_solvation_energy_kJ_per_mol": -932.7, "B3LYP-D4_zero_point_energy_kJ_per_mol": 61.3, "symmetry_number": 4, "searched": {"relaxations by the learned potential": 176, "constitutions ranked by DFT": 1, "forms that DFT began to relax": 2}, "its_clusters_with_outer_waters": [{"hydrogen_bonds_given_to_the_outer_waters": 0, "hydrogen_bonds_taken_from_them": 8, "ωB97M-V_charge_on_them_e": -0.58, "ωB97M-V_chemical_potential_less_that_with_no_outer_waters_kJ_per_mol": -24.8}, {"hydrogen_bonds_given_to_the_outer_waters": 0, "hydrogen_bonds_taken_from_them": 8, "ωB97M-V_charge_on_them_e": -0.53, "ωB97M-V_chemical_potential_less_that_with_no_outer_waters_kJ_per_mol": -19.6}, {"hydrogen_bonds_given_to_the_outer_waters": 0, "hydrogen_bonds_taken_from_them": 8, "ωB97M-V_charge_on_them_e": -0.59, "ωB97M-V_chemical_potential_less_that_with_no_outer_waters_kJ_per_mol": -25.5}]}, {"species": "[Cr(C₂O₄)₂(H₂O)₂]⁻", "spin": "quartet", "spins_tried": ["quartet"], "ωB97M-V_⟨S²⟩": 3.768, "coordination_number": 6, "shape": "octahedral", "opposite_each_other": ["H₂O and carboxyl O of C₂O₄", "H₂O and carboxyl O of C₂O₄", "carboxyl O of C₂O₄ and carboxyl O of C₂O₄"], "bonds_to_the_centre": [{"donor": "carboxyl O of C₂O₄", "B3LYP-D4_lengths_Å": [1.953, 1.957, 1.966, 1.968], "ωB97M-V_bond_orders": [0.44, 0.44, 0.41, 0.41]}, {"donor": "H₂O", "B3LYP-D4_lengths_Å": [2.053, 2.06], "ωB97M-V_bond_orders": [0.28, 0.28]}], "ωB97M-V_charges_e": {"Cr": 1.5, "C₂O₄, on average": -1.42, "H₂O, on average": 0.17}, "ωB97M-V_spin_on_the_centre": 2.92, "most_positive_proton": {"on": "O", "ωB97M-V_charge_e": 0.445, "B3LYP-D4_bond_length_Å": 0.973}, "ωB97M-V_levels_eV": {"highest filled": -9.9, "lowest empty": 0.654}, "ωB97M-V_dipole_D": 20.32, "ωB97M-V_SMD_solvation_energy_kJ_per_mol": -399.9, "B3LYP-D4_zero_point_energy_kJ_per_mol": 273.1, "symmetry_number": 1.0, "searched": {"relaxations by the learned potential": 616, "constitutions ranked by DFT": 62, "forms that DFT began to relax": 12}, "B3LYP-D4_harmonic_wavenumbers_cm⁻¹": "111i 44 54 61 67 82 120 146 169 183 194 213 228 275 322 337 342 348 400 408 412 479 483 484 513 542 559 590 591 682 690 792 797 851 852 902 909 1280 1285 1384 1404 1583 1594 1700 1701 1709 1729 3724 3730 3796 3802", "B3LYP-D4_atoms_Å": "Cr 0.000 0.000 0.000; O -1.846 -0.683 0.012; C -2.495 -0.522 1.118; O -3.652 -0.866 1.326; C -1.647 0.176 2.229; O -0.451 0.477 1.844; O -2.115 0.394 3.341; O -0.473 1.775 -0.663; C 0.504 2.620 -0.750; O 0.411 3.776 -1.145; C 1.876 2.027 -0.294; O 1.797 0.794 0.082; O 2.896 2.706 -0.314; O 0.271 -0.634 -1.941; O 0.710 -1.822 0.627; H 0.172 0.057 -2.619; H 1.116 -1.077 -2.133; H 1.596 -2.074 0.315; H 0.134 -2.587 0.459", "its_clusters_with_outer_waters": [{"hydrogen_bonds_given_to_the_outer_waters": 4, "hydrogen_bonds_taken_from_them": 5, "ωB97M-V_charge_on_them_e": 0.13, "B3LYP-D4_bonds_to_the_centre_Å": {"carboxyl O of C₂O₄": [1.966, 1.979, 1.983, 1.993], "H₂O": [2.002, 2.004]}, "ωB97M-V_chemical_potential_less_that_with_no_outer_waters_kJ_per_mol": -41.4}], "the_first_cluster's_B3LYP-D4_atoms_Å": "Cr 0.000 0.000 0.000; O -1.769 -0.810 0.278; C -2.206 -0.832 1.484; O -3.277 -1.326 1.840; C -1.240 -0.156 2.505; O -0.173 0.309 1.962; O -1.519 -0.095 3.703; O -0.741 1.800 -0.359; C 0.114 2.757 -0.404; O -0.155 3.945 -0.587; C 1.589 2.288 -0.206; O 1.707 1.000 -0.136; O 2.510 3.092 -0.139; O -0.091 -0.399 -1.960; O 0.885 -1.756 0.386; H 0.160 0.345 -2.594; H 0.395 -1.214 -2.280; H 1.731 -1.993 -0.086; H 0.288 -2.561 0.337; O 2.528 3.262 -3.333; H 2.173 4.101 -2.948; H 3.096 2.899 -2.637; O 1.419 5.524 -2.215; H 2.079 6.027 -1.714; H 0.901 5.036 -1.534; O 3.621 -0.019 -2.016; H 3.204 -0.152 -2.895; H 2.938 0.400 -1.457; O 3.075 -2.440 -0.973; H 3.810 -2.916 -0.557; H 3.442 -1.589 -1.337; O -0.670 -3.893 0.248; H -0.889 -4.019 -0.708; H -1.516 -3.684 0.673; O -3.681 -1.112 5.134; H -4.329 -1.493 4.523; H -2.961 -0.785 4.549; O 1.125 -2.580 -2.916; H 0.399 -3.243 -2.829; H 1.808 -2.806 -2.250; O -2.617 -1.790 -2.600; H -1.908 -1.193 -2.290; H -3.252 -1.867 -1.848; O -1.136 -4.029 -2.445; H -1.516 -4.788 -2.912; H -1.766 -3.267 -2.574; O 0.623 1.338 -3.786; H 1.206 0.679 -4.226; H 1.244 2.071 -3.551; O -4.496 -2.169 -0.565; H -4.106 -1.928 0.307; H -4.704 -3.113 -0.492; O 2.358 -0.697 -4.465; H 2.815 -0.980 -5.270; H 1.905 -1.493 -4.104"}], "notes_on_the_results": {"doubts": ["[Cr(C₂O₄)₂(H₂O)₂]⁻: It has an imaginary wavenumber of 111i cm⁻¹, which was counted as real, so it may not be a minimum."]}, "run_times": ["a search by a learned potential (OrbMol-v2, with a cheap continuum), with single points by B3LYP-D4 in C-PCM water in PySCF (22 atoms): 326 s on 16 vCPUs (AMD EPYC).", "relaxation of the likeliest forms by B3LYP-D4 in C-PCM water, in PySCF, 4 runs (19 to 22 atoms): 319 to 1,557 s each on 16 vCPUs (AMD EPYC, Intel Xeon).", "a search by a learned potential (OrbMol-v2, with a cheap continuum), with single points and forces by B3LYP-D4 in C-PCM water in PySCF, 3 runs (22 to 25 atoms): 467 to 987 s each on 16 vCPUs (AMD EPYC, Intel Xeon).", "a search by a learned potential (OrbMol-v2, with a cheap continuum), with single points by B3LYP-D4 in C-PCM water in PySCF, 2 runs (3 to 6 atoms): 18 to 52 s each on 8 vCPUs (AMD EPYC).", "relaxation of the likeliest forms by B3LYP-D4 in C-PCM water, in PySCF, 2 runs (3 to 6 atoms): 17 to 27 s each on 4 vCPUs (AMD EPYC).", "vibrations by B3LYP-D4 in C-PCM water, in PySCF, 2 runs (3 to 6 atoms): 5 to 36 s each on 4 vCPUs (AMD EPYC).", "def2-TZVPD single points in PySCF, in four functionals in SMD water, and in ωB97M-V also in C-PCM and a vacuum, 5 runs (3 to 19 atoms): 11 to 1,037 s each on 4 vCPUs (AMD EPYC).", "vibrations by B3LYP-D4 in C-PCM water, in PySCF, 2 runs (19 atoms): 506 to 707 s each on 16 vCPUs (AMD EPYC, Intel Xeon).", "a search of outer waters by a learned potential (OrbMol-v2, with a cheap continuum), 5 runs (42 to 55 atoms): 415 to 1,619 s each on 32 vCPUs (AMD EPYC, Intel Xeon).", "relaxation with outer waters by B3LYP-D4 in C-PCM water, in PySCF, 3 runs (55 atoms): 1,153 to 2,429 s each on 32 vCPUs (AMD EPYC).", "vibrations with outer waters by B3LYP-D4 in C-PCM water, in PySCF, 11 runs (42 to 55 atoms): 1,340 to 2,417 s each on 32 vCPUs (AMD EPYC, Intel Xeon).", "def2-TZVPD single points in PySCF, in three functionals in SMD water, 2 runs (55 atoms): 1,128 to 1,798 s each on 32 vCPUs (AMD EPYC).", "relaxation with outer waters by B3LYP-D4 in C-PCM water, in PySCF, 3 runs (42 atoms): 591 to 2,362 s each on 16 vCPUs (AMD EPYC, Intel Xeon).", "def2-TZVPD single points in PySCF, in three functionals in SMD water, 3 runs (42 atoms): 539 to 714 s each on 16 vCPUs (AMD EPYC).", "a search by a learned potential (OrbMol-v2, with a cheap continuum and a closed-shell stand-in for the centre), with single points and forces by B3LYP-D4 in C-PCM water in PySCF (25 atoms): 1,896 s on 16 vCPUs (Intel Xeon).", "def2-TZVPD single points in PySCF, in four functionals in SMD water, and in ωB97M-V also in C-PCM and a vacuum (19 atoms): 713 s on 8 vCPUs (AMD EPYC).", "a search of outer waters by a learned potential (OrbMol-v2, with a cheap continuum), with a closed-shell stand-in for the centre (55 atoms): 1,324 s on 32 vCPUs (AMD EPYC)."]}